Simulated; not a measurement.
{"formula": "MnHfV2O6", "space_group": "P1", "property": "effective masses", "method": {"name": "r²SCAN+U without spin–orbit coupling or phonons, as the bare bands' conductivity masses, averaged over each edge's carriers at 300 K", "program": "The DFT code and BoltzTraP2 26.3.1"}, "notes": ["A carrier's mass is the harmonic mean over directions.", "The distance to the next band is the least at one k-point, among the states within 0.1 eV of the edge.", "A density-of-states mass is that of one band with both spins which would hold as many carriers.", "The moments are held in their order, which a real crystal may have lost at 300 K. Another order, even of nearly the same energy, can halve or double a heavy mass.", "These masses can depend strongly on the U, and with the same U two codes differed by a quarter in one of our tests. Real carriers in such a crystal may hop as small polarons, which are left out.", "Coordinates of k are in the reciprocal axes of the conventional cell.", "The remaining notes are on the crystal's structure and ground state.", "In our tests on oxides, the gap in r²SCAN with a U missed measured ones by 0.5 eV on average, and was about as often too wide as too narrow.", "r²SCAN+U can choose the wrong magnetic order, or give one to a crystal that really has none."], "caution": "Some of these results are doubtful; see the notes after them.", "structure": {"cell": {"a": 5.21, "b": 5.227, "c": 5.527, "alpha": 89.37, "beta": 117.92, "gamma": 119.78}, "sites": [["Mn", "1a", 0, 0, 0], ["Hf", "1a", 0.9949, 0.4933, 0.4792], ["V", "1a", 0.5768, 0.2874, 0.859], ["V", "1a", 0.5778, 0.7906, 0.3597], ["O", "1a", 0.0712, 0.4104, 0.1486], ["O", "1a", 0.0904, 0.18, 0.646], ["O", "1a", 0.4666, 0.8913, 0.6401], ["O", "1a", 0.495, 0.0734, 0.1541], ["O", "1a", 0.7406, 0.6648, 0.1589], ["O", "1a", 0.742, 0.5577, 0.6405]], "relaxed_in": "r²SCAN+U (U = 1.7 eV on Mn and 1 eV on V)", "starting_structure": "a calculated one from the Alexandria database"}, "values": {"electron_mass_mₑ": 7.3, "electron_masses_by_direction_mₑ": {"at 24° from the normal to the bc plane": 4.2, "at 11° from [10−1]": 9.9, "at 19° from [01−1]": 14}, "electron_density_of_states_mass_mₑ": 6.1, "effective_density_of_conduction_states_at_300_K_per_cm3": 3.8e+20, "conduction_bottom_at": "zone-boundary point k = (0.5, 0, −0.5)", "distance_to_the_next_conduction_band_of_its_spin_eV": 0.16, "distance_to_the_conduction_bottom_of_the_other_spin_eV": 1.08, "hole_mass_mₑ": 6.0, "hole_masses_by_direction_mₑ": {"at 20° from the normal to the ac plane": 3.7, "at 2° from [10−1]": 7.5, "at 11° from [1−11]": 10}, "hole_density_of_states_mass_mₑ": 5.2, "effective_density_of_valence_states_at_300_K_per_cm3": 2.9e+20, "valence_top_at": "near k = (−0.17, 0.12, 0.04)", "distance_to_the_next_valence_band_of_its_spin_eV": 0.09, "distance_to_the_valence_top_of_the_other_spin_eV": 0.77}, "ground_state": {"method": "r²SCAN+U", "program": "dft", "energy_above_hull_meV_per_atom": 80, "magnetic_order": "ferrimagnetic"}, "notes_on_the_results": {"notes": ["HSE06 puts the conduction bottom at Γ, so the electrons' masses may differ from these.", "HSE06 puts the valence top at Γ, so the holes' masses may differ from these.", "The gap of these bands, 1.13 eV, is well under HSE06's, 2.52, but HSE06 can overstate the gaps of such compounds, so either may be the nearer."], "on_the_method": {"known_error": "We have no test on magnets or on bands as narrow as its electrons' and holes', whose masses depend strongly on the functional and the U, and whose real carriers often hop as small polarons."}}, "run_times": {"this_property": ["r²SCAN+U single point with band energies, 5 runs (10 atoms, 7×7×7 k-mesh, spin-polarised): from 25 s (bands at 1 k-point) to 44 s (bands at 320 k-points) on 16 vCPUs (AMD EPYC), summing to 3.0 min.", "BoltzTraP2, band interpolation and Boltzmann transport (10 atoms, 6 bands, 515 irreducible k-points): 7 s on 4 vCPUs (Intel Xeon).", "Together these used 48 vCPU-minutes."]}}